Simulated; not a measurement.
{"formula": "CsGdCdSe3", "space_group": "Cmcm", "property": "a calculation that gave no result", "of": "relaxed structure and ground state", "method": {"name": "r²SCAN", "program": "ABINIT 10.8.3", "in_general": "The crystal is relaxed with density functional theory in ABINIT, a plane-wave PAW code, using r²SCAN, a meta-GGA functional, with spin. DFT starts from a learned potential's guess (PET-MAD or PET-OMat) where that lies near the starting structure, and from the starting structure too where the guess goes far. A few collinear magnetic orders are tried wherever a moment survives, and the relaxation keeps the starting symmetry unless such an order lowers it. All this is at 0 K, for perfectly ordered crystals, without zero-point energy, spin–orbit coupling, a Hubbard U or long-range dispersion forces. ABINIT's PAW files are the JTH set, which was made with PBE."}, "notes": ["Its times may leave out other runs that it had begun."], "structure": {"relaxed_in": null, "starting_structure": "a measured one from the Crystallography Open Database", "before_relaxation": {"space_group": "Cmcm", "cell": {"a": 4.278, "b": 15.832, "c": 11.155}, "sites": [["Cs", "4c", 0, 0.2577, 0.25], ["Gd", "4a", 0, 0, 0], ["Cd", "4c", 0, 0.5417, 0.25], ["Se", "4c", 0, 0.9404, 0.25], ["Se", "8f", 0, 0.3786, 0.5471]]}}, "notes_on_the_results": {"notes": ["The electrons did not reach self-consistency."]}, "run_times": {"this_calculation": ["ABINIT, r²SCAN single point (12 atoms, 20 k-points, spin-polarised, light settings): 71 min on 16 vCPUs (AMD EPYC).", "The learned potential PET-OMat, finite-difference Hessian to precondition DFT's relaxation (12 atoms): 12 s on 4 vCPUs (Intel Xeon).", "ABINIT, r²SCAN relaxation, with its SCF unconverged, 2 runs (12 atoms, 20 k-points, spin-polarised): 4.1 h each on 16 vCPUs (AMD EPYC).", "ABINIT, check of an input that wasn't run, unfinished: 1 s on 16 vCPUs (AMD EPYC).", "Together these used 149 vCPU-hours."]}}